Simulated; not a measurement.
{"formula": "K2MgHf2Se6", "space_group": "C2/m", "property": "orbital make-up of the electronic states", "method": {"name": "r²SCAN+rVV10, with Löwdin's projections of the states", "program": "our DFT code", "known_error": "In our tests on 61 crystals, our DFT code and VASP agreed within 0.05 eV on a centre and 1 point on a share nine times in ten, but another choice of orbitals often changes a share by 10 to 60% of itself, and typically moves a centre by 0.1 eV, or by 0.3 for an early metal's d and 0.7 for a metal's p."}, "notes": ["Our DFT code projects the states on free atoms' orbitals, made orthogonal by Löwdin's method, and our own script averages over energy, so counts and shares are approximate.", "A shell's centre is the mean energy of the middle 80% of its filled states, over all its element's atoms, and its marks are the means around their 10% and 90% points. Its count includes its share of the bonds, so a formally empty shell has one too.", "Energies are from the valence-band top, and states are counted down to −17 eV. A shell may have gaps between its marks, so its centre is a mean and needn't be a level. Weight in a distant band can pull a mark far out, and the centre too.", "The shares of the highest filled and the lowest empty state are means over any states that are degenerate with them. Those within 0.3 eV can differ, since a flatter band nearby can outweigh that state.", "The rest of the states lies in shells that aren't named, such as most elements' outer s, or in no orbital, as between the atoms. Most metals' empty p shells aren't projected on, so their neighbours' counts and shares take in part of that weight.", "These states are calculated without spin–orbit coupling, which would split Hf 5d and Se 4p.", "The remaining notes are on the crystal's structure and ground state.", "The gap in r²SCAN+rVV10 is typically 20 to 30% too narrow, by our tests.", "With spin–orbit coupling a gap in r²SCAN+rVV10 is usually too narrow, so it needn't be nearer the real one than the gap without."], "values": {"filled_shells": {"K 3p": {"electrons_per_atom": 6.0, "centre_eV": -13.7, "lower_mark_eV": -13.8, "upper_mark_eV": -13.3}, "Hf 5d": {"electrons_per_atom": 2.6, "centre_eV": null, "lower_mark_eV": null, "upper_mark_eV": -1.5}, "Se 4p": {"electrons_per_atom": 4.9, "centre_eV": -2.18, "lower_mark_eV": -3.8, "upper_mark_eV": -0.8}}, "shares_within_0.3_eV_of_the_valence_band_top_percent": {"Se 4p": 96, "Hf 5d": 2, "the rest": 2}, "shares_within_0.3_eV_of_the_conduction_band_bottom_percent": {"Hf 5d": 70, "Se 4p": 14, "the rest": 15}, "shares_of_the_highest_filled_state_percent": {"Se 4p": 98, "the rest": 1}, "shares_of_the_lowest_empty_state_percent": {"Hf 5d": 71, "Se 4p": 12, "the rest": 16}}, "structure": {"cell": {"a": 6.705, "b": 11.631, "c": 8.008, "beta": 105.83}, "sites": [["K", "4g", 0, 0.1638, 0], ["Mg", "2c", 0, 0, 0.5], ["Hf", "4h", 0, 0.333, 0.5], ["Se", "4i", 0.2799, 0, 0.3034], ["Se", "8j", 0.2349, 0.1699, 0.696]], "relaxed_in": "r²SCAN+rVV10", "starting_structure": "a calculated one from the Alexandria database"}, "ground_state": {"method": "r²SCAN+rVV10", "program": "our DFT code", "energy_above_hull_meV_per_atom": 0, "magnetic_order": "none"}, "notes_on_the_results": {"notes": ["Part of Hf 5d lies far down, among the s bands, which pull its lower mark down to −10.5 eV, and can pull its centre too, which comes out at −3.37 eV, so neither is given as a value.", "The highest energy at which K 3p holds most of the states is −13.54 eV, and the next band begins 0.20 eV above that."]}, "run_times": {"this_property": ["Our DFT code, r²SCAN+rVV10 single point with density of states (11 atoms, 100 k-points, 800-point k-mesh for the density of states): 32 s on 16 vCPUs (AMD EPYC)."]}}